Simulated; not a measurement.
{"material": "amorphous SiO₂/largely crystalline HfO₂ with an oxide layer of 75% Mo and 25% Sc", "family": "dipole layers between amorphous silica and largely crystalline hafnia", "design": {"dopant": "Sc", "codopant": "Mo", "share": 75}, "added_cations_1e14_per_cm2": {"Mo": 5.44, "Sc": 1.81}, "method": "Learned potentials made this structure. NEP89 quenched the two films, and PET-MAD relaxed them, and then, with every mass set to 25 u, melted the middle of the stack at 5000 K, held it at 3200 K for 4.5 ps, cooled it to 1400 K in 9 ps and then to 100 K, and relaxed it. r²SCAN at 500 eV (PAW, Γ point, dipole correction) then relaxed it for up to 12 steps, towards 0.12 eV/Å. Atoms tagged 0 stayed where the potentials put them, and those tagged 2 moved as one body. The undoped stacks' and crystalline oxides' values were calculated beforehand in the DFT code, with the same PAW files. A threshold shift is the vacuum step of a blank, which is the same stack with a layer of HfO₂, less this stack's.", "check_against_measurements": "This method missed its check: for six elements, differences between mean shifts were 0.32 V off, where 0.25 was allowed and predicting no change gives 0.44. That supports a large change's direction, and not its size. The other quantities are unchecked. No measured shift was compared for Mo. Measured with Sc alone, in other stacks: −0.05 V for a whole film of its oxide, with fixed charge taken out (Adachi et al., ECS Transactions 11(4), 157, 2007).", "limits": "There is no silicon channel, gate metal or fixed charge, and the layer was put at the interface by hand. The potentials have no explicit long-range electrostatics. PET-MAD's energies favour large dipoles more than r²SCAN's do, so it probably exaggerates differences between layers. The slab's free faces can set its gap. The melt's height is fixed by an assumed volume for each oxide, which the added thickness mostly repeats.", "note": "This is one small glass. Its step scatters from glass to glass by 0.6 to 1.2 V, depending on the layer, so only the mean of many is a prediction. A state's shares are as the DFT code divides it among the atoms, and another division would give other shares.", "zero_of_the_shifts": "The blank only adds HfO₂ to HfO₂, which should shift nothing, yet its vacuum step lies 0.26 ± 0.05 V from that of the stack with no layer, for an unknown cause. So the zero of these shifts is unsure by about that much, and those from the blank were mostly more negative than the measured ones. This layer's mean shift is negative from the blank and positive from the stack with no layer, so the calculation doesn't show which way it moves a threshold.", "threshold_shift_of_all_cells_V": {"mean": -0.142, "standard_error": 0.07, "cells": 127, "mean_from_the_stack_with_no_layer": 0.121}, "r2SCAN": {"vacuum_step_hafnia_less_silica_eV": -1.487, "slab_gap_eV": 2.968, "highest_filled_state_shares": {"Si": 0.0, "O": 0.95, "Hf": 0.04, "Sc": 0.0, "Mo": 0.01}, "lowest_empty_state_shares": {"Si": 0.0, "O": 0.4, "Hf": 0.01, "Sc": 0.02, "Mo": 0.57}, "threshold_shift_V": 0.014, "largest_force_left_eV_per_angstrom": 0.29, "dopants": {"Mo": {"effective_coordination_number": 4.1, "oxygen_bond_angstrom": 1.798, "share_of_its_oxygens_on_Si": 0.04, "share_of_its_oxygens_on_Hf": 0.4}, "Sc": {"effective_coordination_number": 3.74, "oxygen_bond_angstrom": 1.987, "share_of_its_oxygens_on_Si": 0.14, "share_of_its_oxygens_on_Hf": 0.0}}, "Si_O_Si_bridges": 47, "oxygens_on_one_Si": 2, "O_O_bonds": 0}, "structure_from_the_learned_potentials": {"cell_angstrom": [10.5, 10.5, 30.0], "elements": "Si Si O O O O O Si O O Si O O O Si O O O Si O O Si Si O O O O Si O O O O Si O Si O Si O Si O O O O O Si O Si Si Si O O Si Si O O O O O O Si O O O O O Si O Si Si O Si O O O O Hf O Hf Hf Hf O O O O O O Hf Hf Hf O O O Hf Hf Hf O O O O O Hf O O O O Hf Hf O O Hf O Hf O O O Hf Hf O O O Hf Hf O O Hf O Hf Hf O Hf O Hf O O O O O O O O O O O O O O Sc O O O O O O O Sc O O O O O Mo O O Mo O Mo O Mo Mo O O O Mo", "tags": "00011101010000001100100100011011000111101101111110000000010110110001011022212212211211211212211211212222111122221212121212111122212211111111222211111111111111111111111111111", "positions_angstrom": [[7.484, 8.54, 6.037], [7.099, 0.85, 6.026], [1.597, 6.34, 5.695], [5.55, 0.499, 11.74], [5.583, 4.492, 12.016], [8.305, 0.228, 11.33], [4.735, 9.194, 8.704], [1.673, 9.97, 10.976], [6.748, 2.186, 5.16], [1.119, 0.8, 10.256], [2.865, 2.581, 6.162], [6.34, 3.605, 7.27], [8.898, 7.745, 6.084], [1.711, 3.65, 5.726], [1.023, 4.974, 6.337], [5.766, 0.5, 6.926], [2.88, 4.908, 12.092], [8.218, 4.77, 11.771], [5.43, 6.338, 5.801], [4.28, 2.982, 5.522], [7.032, 2.518, 10.91], [6.027, 9.98, 8.176], [9.657, 0.68, 7.856], [10.079, 2.876, 11.23], [5.428, 6.012, 7.416], [2.886, 7.628, 7.652], [1.308, 4.886, 7.939], [4.093, 3.958, 11.642], [1.593, 6.304, 10.156], [9.919, 5.189, 6.145], [6.644, 0.355, 9.373], [0.199, 5.43, 12.18], [6.574, 5.019, 8.053], [10.076, 2.051, 8.65], [5.82, 3.424, 5.729], [1.727, 3.174, 9.884], [6.894, 0.892, 10.875], [3.846, 2.479, 12.274], [1.742, 5.985, 11.738], [6.456, 7.503, 5.371], [3.764, 1.314, 9.959], [9.884, 4.985, 9.738], [7.07, 8.876, 7.586], [2.121, 7.312, 12.555], [6.85, 4.114, 11.078], [6.653, 4.811, 9.636], [9.736, 4.455, 11.252], [4.017, 1.024, 11.561], [9.251, 9.549, 10.635], [3.097, 2.569, 7.762], [2.08, 8.963, 5.566], [1.762, 10.338, 6.396], [2.645, 7.499, 6.047], [8.332, 1.097, 7.046], [2.472, 10.2, 7.84], [7.482, 9.965, 5.226], [10.321, 6.966, 8.096], [2.43, 8.906, 10.012], [4.007, 6.961, 5.358], [0.565, 5.834, 9.007], [2.838, 10.483, 12.022], [2.395, 1.121, 5.642], [9.456, 10.028, 9.049], [4.122, 3.859, 9.997], [0.201, 0.15, 6.726], [9.241, 6.435, 6.974], [7.943, 5.784, 7.666], [0.443, 2.213, 10.007], [3.154, 8.936, 8.574], [8.602, 8.129, 11.012], [3.188, 2.709, 9.337], [5.884, 4.93, 5.073], [5.592, 4.229, 22.91], [5.594, 7.729, 22.904], [8.12, 0.736, 23.104], [0.05, 7.72, 20.776], [8.117, 7.734, 23.101], [4.336, 0.729, 24.487], [5.29, 0.772, 20.818], [9.585, 4.231, 24.499], [2.866, 7.726, 23.094], [1.26, 0.713, 19.228], [4.226, 2.536, 21.094], [0.345, 0.742, 22.906], [7.94, 2.794, 14.462], [1.562, 6.334, 21.08], [4.337, 4.227, 24.493], [7.916, 2.36, 19.442], [0.198, 1.859, 17.806], [5.625, 2.481, 24.867], [3.096, 8.745, 14.774], [0.341, 4.229, 22.916], [9.586, 7.732, 24.488], [7.734, 6.156, 19.413], [10.458, 4.031, 20.795], [3.186, 2.475, 24.922], [4.182, 9.54, 21.037], [9.3, 2.377, 21.079], [0.377, 9.484, 24.85], [5.35, 4.676, 15.814], [1.754, 9.48, 23.383], [0.343, 7.728, 22.906], [2.87, 0.732, 23.097], [3.187, 9.477, 24.908], [9.442, 5.752, 20.599], [10.495, 0.658, 20.854], [5.427, 4.178, 20.781], [2.043, 6.222, 18.065], [8.436, 5.987, 24.921], [9.589, 0.733, 24.491], [5.596, 0.739, 22.908], [1.75, 2.479, 23.396], [9.995, 6.343, 17.182], [5.625, 9.48, 24.855], [1.418, 2.326, 21.232], [7.002, 5.982, 23.393], [2.745, 2.488, 19.569], [8.117, 4.232, 23.113], [10.471, 7.916, 13.891], [3.187, 5.982, 24.919], [7.863, 9.5, 19.63], [7.004, 9.484, 23.391], [3.394, 7.671, 19.713], [6.528, 7.855, 19.389], [2.704, 9.589, 19.546], [6.685, 0.696, 19.333], [4.334, 7.726, 24.483], [1.749, 5.976, 23.395], [8.438, 9.483, 24.919], [5.149, 7.724, 20.87], [0.376, 5.984, 24.867], [7.001, 2.483, 23.398], [6.708, 9.524, 21.293], [3.142, 9.446, 17.504], [8.854, 8.975, 17.068], [9.231, 0.658, 19.091], [6.745, 6.016, 21.211], [9.342, 9.47, 21.07], [1.419, 9.482, 21.242], [1.923, 2.633, 17.713], [8.438, 2.482, 24.927], [5.625, 5.981, 24.86], [0.377, 2.479, 24.87], [2.866, 4.228, 23.11], [7.729, 7.587, 14.103], [5.923, 9.472, 16.988], [7.367, 8.624, 15.677], [5.307, 7.599, 15.56], [7.704, 2.19, 17.264], [4.567, 6.227, 18.064], [6.966, 4.217, 19.318], [0.891, 8.426, 18.992], [1.653, 4.307, 19.807], [9.782, 3.312, 18.827], [8.951, 7.218, 12.755], [7.268, 6.286, 17.294], [10.03, 1.468, 15.943], [0.943, 8.47, 16.186], [4.357, 0.498, 15.453], [7.578, 0.062, 15.063], [1.689, 7.654, 14.39], [3.977, 4.164, 19.205], [9.047, 7.766, 19.278], [5.576, 6.127, 16.643], [0.225, 9.385, 11.427], [4.324, 9.48, 16.177], [6.727, 2.469, 21.215], [8.22, 1.622, 15.645], [10.333, 7.975, 17.456], [1.912, 6.13, 15.051], [4.264, 5.858, 21.025], [3.858, 0.794, 19.31], [2.859, 5.77, 19.467]]}, "structure_after_r2SCAN": {"cell_angstrom": [10.5, 10.5, 30.0], "elements": "Si Si O O O O O Si O O Si O O O Si O O O Si O O Si Si O O O O Si O O O O Si O Si O Si O Si O O O O O Si O Si Si Si O O Si Si O O O O O O Si O O O O O Si O Si Si O Si O O O O Hf O Hf Hf Hf O O O O O O Hf Hf Hf O O O Hf Hf Hf O O O O O Hf O O O O Hf Hf O O Hf O Hf O O O Hf Hf O O O Hf Hf O O Hf O Hf Hf O Hf O Hf O O O O O O O O O O O O O O Sc O O O O O O O Sc O O O O O Mo O O Mo O Mo O Mo Mo O O O Mo", "tags": "00011101010000001100100100011011000111101101111110000000010110110001011022212212211211211212211211212222111122221212121212111122212211111111222211111111111111111111111111111", "positions_angstrom": [[7.484, 8.54, 6.037], [7.099, 0.85, 6.026], [1.597, 6.34, 5.695], [5.52, 0.484, 11.737], [5.606, 4.53, 11.985], [8.282, 0.22, 11.346], [4.735, 9.194, 8.704], [1.651, 9.95, 10.977], [6.748, 2.186, 5.16], [1.119, 0.77, 10.227], [2.865, 2.581, 6.162], [6.34, 3.605, 7.27], [8.898, 7.745, 6.084], [1.711, 3.65, 5.726], [1.023, 4.974, 6.337], [5.766, 0.5, 6.926], [2.999, 5.04, 12.091], [8.217, 4.766, 11.75], [5.43, 6.338, 5.801], [4.28, 2.982, 5.522], [7.007, 2.496, 10.916], [6.027, 9.98, 8.176], [9.657, 0.68, 7.856], [9.98, 2.785, 11.184], [5.428, 6.012, 7.416], [2.886, 7.628, 7.652], [1.308, 4.886, 7.939], [4.113, 3.997, 11.626], [1.57, 6.291, 10.17], [9.919, 5.189, 6.145], [6.641, 0.347, 9.375], [0.34, 5.104, 12.166], [6.574, 5.019, 8.053], [10.076, 2.051, 8.65], [5.82, 3.424, 5.729], [1.712, 3.156, 9.915], [6.869, 0.869, 10.881], [3.859, 2.514, 12.254], [1.701, 5.918, 11.745], [6.456, 7.503, 5.371], [3.762, 1.328, 9.957], [9.869, 4.969, 9.743], [7.07, 8.876, 7.586], [1.789, 7.252, 12.628], [6.854, 4.086, 11.062], [6.664, 4.793, 9.63], [9.745, 4.384, 11.243], [3.994, 1.041, 11.559], [9.221, 9.552, 10.618], [3.097, 2.569, 7.762], [2.08, 8.963, 5.566], [1.762, 10.338, 6.396], [2.645, 7.499, 6.047], [8.332, 1.097, 7.046], [2.472, 10.2, 7.84], [7.482, 9.965, 5.226], [10.321, 6.966, 8.096], [2.431, 8.896, 10.017], [4.007, 6.961, 5.358], [0.55, 5.822, 9.015], [2.816, 10.498, 12.013], [2.395, 1.121, 5.642], [9.441, 10.038, 9.043], [4.11, 3.877, 9.982], [0.201, 0.15, 6.726], [9.241, 6.435, 6.974], [7.943, 5.784, 7.666], [0.431, 2.18, 10.008], [3.154, 8.936, 8.574], [8.474, 8.158, 10.885], [3.175, 2.718, 9.338], [5.884, 4.93, 5.073], [4.464, 4.578, 22.667], [4.466, 8.079, 22.661], [6.991, 1.085, 22.862], [-1.055, 8.088, 20.526], [6.988, 8.083, 22.858], [3.207, 1.078, 24.245], [4.17, 1.131, 20.58], [8.457, 4.581, 24.256], [1.737, 8.075, 22.852], [0.166, 1.072, 18.977], [3.11, 2.906, 20.864], [-0.783, 1.091, 22.663], [6.978, 3.34, 14.262], [0.485, 6.756, 20.804], [3.209, 4.576, 24.25], [6.814, 2.701, 19.222], [-0.893, 2.218, 17.564], [4.497, 2.83, 24.624], [2.112, 8.809, 14.751], [-0.787, 4.579, 22.674], [8.457, 8.082, 24.245], [6.66, 6.495, 19.174], [9.348, 4.369, 20.55], [2.058, 2.824, 24.679], [3.064, 9.888, 20.783], [8.177, 2.714, 20.859], [-0.751, 9.833, 24.608], [4.328, 5.082, 15.393], [0.626, 9.829, 23.14], [-0.785, 8.077, 22.663], [1.741, 1.082, 22.854], [2.058, 9.826, 24.666], [8.363, 6.114, 20.371], [9.386, 1.001, 20.607], [4.32, 4.538, 20.541], [0.838, 6.54, 17.869], [7.308, 6.337, 24.678], [8.461, 1.083, 24.248], [4.468, 1.089, 22.665], [0.621, 2.829, 23.153], [8.806, 6.514, 17.176], [4.497, 9.83, 24.612], [0.292, 2.663, 20.988], [5.873, 6.331, 23.15], [1.641, 2.857, 19.335], [6.989, 4.582, 22.87], [9.76, 7.317, 13.586], [2.059, 6.332, 24.676], [6.749, 9.844, 19.398], [5.876, 9.833, 23.148], [2.326, 8.023, 19.412], [5.42, 8.186, 19.123], [1.606, 9.946, 19.28], [5.58, 1.05, 19.106], [3.206, 8.076, 24.24], [0.621, 6.326, 23.152], [7.31, 9.832, 24.676], [4.054, 8.085, 20.619], [-0.752, 6.333, 24.624], [5.873, 2.833, 23.155], [5.579, 9.854, 21.044], [2.118, 9.853, 17.269], [7.872, 9.183, 16.677], [8.13, 0.99, 18.841], [5.647, 6.375, 20.971], [8.219, 9.825, 20.842], [0.303, 9.833, 20.983], [0.807, 3.031, 17.496], [7.309, 2.831, 24.684], [4.497, 6.33, 24.617], [-0.751, 2.828, 24.627], [1.738, 4.578, 22.867], [6.977, 8.056, 13.773], [4.949, 9.877, 16.755], [6.39, 9.115, 15.26], [4.48, 8.01, 15.275], [6.682, 2.581, 17.028], [3.371, 6.581, 17.632], [5.883, 4.548, 19.124], [-0.226, 8.788, 18.706], [0.595, 4.681, 19.66], [8.711, 3.654, 18.632], [8.085, 7.185, 12.556], [6.156, 6.442, 17.122], [8.994, 1.863, 15.673], [-0.143, 8.399, 15.857], [3.337, 0.681, 15.072], [6.541, 0.574, 14.74], [0.924, 7.499, 14.312], [2.891, 4.536, 18.946], [7.931, 8.141, 19.029], [4.535, 6.471, 16.333], [0.186, 9.378, 11.413], [3.342, 9.763, 15.968], [5.604, 2.806, 20.985], [7.204, 2.099, 15.384], [9.266, 8.146, 17.206], [1.323, 6.084, 15.12], [3.164, 6.22, 20.776], [2.752, 1.163, 19.085], [1.775, 6.142, 19.214]]}, "run_times": ["melt and quench of 2 cells with the learned potential PET-MAD, 64 runs (173 atoms): 3,276 to 6,754 s each on 4 vCPUs (AMD EPYC).", "r²SCAN relaxation, 128 runs (173 atoms): 110 to 1,056 s each on 16 vCPUs (AMD EPYC, Intel Xeon).", "HSE06 single point, 4 runs (173 atoms): 512 to 878 s each on 16 vCPUs (AMD EPYC, Intel Xeon)."]}